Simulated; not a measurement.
{"formula": "Ru2TaSn", "space_group": "I4/mmm", "property": "electric field gradients and quadrupole couplings", "method": {"name": "r²SCAN", "program": "dft", "known_error": "In our tests on 74 crystals, none a known magnet or with a U, 83 quadrupole couplings lay typically 10% from the measured ones, but small ones can be far off, and in four salts with nearly degenerate d orbitals Fe's Mössbauer splittings were mostly 1.6 to 3 times too large."}, "notes": ["The gradients are for atoms at rest. Vzz is the tensor's principal value of largest size. A coupling is the size of eQVzz/h, for the isotope's tabulated quadrupole moment Q (Stone, IAEA, INDC(NDS)-0833, 2021).", "Spin–orbit coupling is left out, which can move the gradients at and beside Ta and Sn. In our tests it moved some heavy elements' by next to nothing, and Bi's in Bi₂Se₃ by over half.", "The gradients are those of the magnetic state, whose order, uneven filling of the orbitals or slight distortion can give a site a gradient or an asymmetry that the structure's symmetry forbids. Where it makes a site's atoms differ, the largest is given. An NQR line leaves out the hyperfine field of that order, which would split it.", "The remaining notes are on the crystal's structure and ground state.", "The magnetic orders were compared without spin–orbit coupling, which is strong on Ru, and can change which is lowest.", "r²SCAN can give a metal moments that are too large, or that the real one lacks, and can choose the wrong order."], "caution": "Some of these results are doubtful; see the notes after them.", "structure": {"cell": {"a": 4.567, "c": 6.159}, "sites": [["Ru", "4d", 0, 0.5, 0.25], ["Ta", "2a", 0, 0, 0], ["Sn", "2b", 0, 0, 0.5]], "relaxed_in": "r²SCAN", "starting_structure": "a calculated one from the Open Quantum Materials Database"}, "values": {"sites": {"Ru": {"Vzz_1e21_V_per_m2": -0.32, "asymmetry": 0.0, "Vzz_axis": "along c (towards a neighbouring Ru)", "isotope": "101Ru", "quadrupole_coupling_size_MHz": 3.51, "highest_NQR_line_MHz": 1.05}, "Ta": {"Vzz_1e21_V_per_m2": -0.99, "asymmetry": 0.0, "isotope": "181Ta", "quadrupole_coupling_size_MHz": 75.6, "highest_NQR_line_MHz": 16.2}, "Sn": {"Vzz_1e21_V_per_m2": -0.92, "asymmetry": 0.0}}}, "ground_state": {"method": "r²SCAN", "program": "dft", "energy_above_hull_meV_per_atom": 26, "magnetic_order": "antiferromagnetic", "kind_of_order_is_decided_in_this_method": false}, "notes_on_the_results": {"notes": ["By Löwdin's projections, Ru's d orbitals hold 7.52 electrons, and dxy + dx²−y² − (dxz + dyz)/2 − dz² is +0.04, with z along the axis of Vzz. These counts move charge from anions to cations, so they compare only between sites with like neighbours, and to about 0.03 electron. A positive imbalance makes Vzz more positive, but uneven p orbitals, which aren't counted, often outweigh it.", "At Ta and Sn, a coarser mesh of k-points may change the gradient by up to a quarter, or by 0.04 × 10²¹ V/m² where it is small.", "The remaining notes are on the crystal's structure and ground state.", "The crystal's relaxation began in space group Fm-3m with 4 atoms in the primitive cell, and didn't keep that symmetry.", "The crystal lies 26 meV per atom above another structure of this formula, one from OQMD in space group I4/mmm too, with much the same sites.", "The magnetic order is undecided, since the lowest states are too close to rank with confidence."]}, "run_times": {"this_property": ["r²SCAN single point with electric field gradients, 2 runs (8 atoms, spin-polarised): 28 s (1,372 k-points) and 52 s (2,916 k-points) on 16 vCPUs (AMD EPYC).", "r²SCAN single point (8 atoms, 720 k-points, spin-polarised): 72 s on 4 vCPUs (AMD EPYC).", "Together these used 26 vCPU-minutes."]}}